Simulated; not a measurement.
{"film": "amorphous In–Ga oxide (In:Ga = 3:1)", "defect": "none", "method": "Plane-wave PAW DFT in VASP 6.6.1, with the potentials In_d, Ga_d_GW, Zn, O and H, at 450 eV, in a periodic amorphous cell of about 72 metal atoms, made self-consistent at the one k-point (¼, ¼, ¼). Each run begins with a rough one in PBEsol, which in a charged cell gives a BRMIX warning, as it starts from neutral atoms. Every run is a single point at a structure that r²SCAN relaxed in our DFT code, in a cell that a learned potential had quenched. r²SCAN and LAK are meta-GGAs, and HSE06 is a screened hybrid. A quadrupole coupling, as NMR sees it, is C_Q = eQV_zz/h, where V_zz is the largest principal value in size of the electric field gradient at the nucleus, with the atoms at rest and no spin. η is that tensor's asymmetry, from 0 to 1, and near 1 the sign of C_Q means little. Q is 2.85783 for ²H, −25.58 for ¹⁷O, 772 for ¹¹⁵In, 107 for ⁷¹Ga and 122 for ⁶⁷Zn, in mb (Pyykkö, Mol. Phys. 116, 1328, 2018), the last good to 8%. The cores are frozen, so their polarisation is left out. Semicore r²SCAN frees the s and p shells under the metals' d shells, with their _sv_GW potentials at 520 eV. In, Ga and Zn count as bonded to O within 2.65, 2.35 and 2.5 Å, and to H within 2.45, 2.2 and 2.25, and H to O within 1.3.", "film's_making": "The film is modelled by 8 cubic, periodic and stoichiometric cells of 180 atoms, with no surface and no hydrogen of their own. A learned potential cooled each from a melt, at 10 K/ps from 1,900 to 700 K, at no pressure. r²SCAN relaxed the cells to zero pressure, though a cube keeps a shear stress of about 1 GPa, and aged them: it put a vacancy (neutral, and +2) or a proton at each O, or a hydride beside each metal atom, relaxed, undid that and relaxed again, and kept any form that was over 0.04 eV lower with no O–O or metal–metal bond. A wider search can still find lower ones. A sputtered or ALD film isn't made so, and its structure may differ.", "known_errors": "Against PySCF's r²SCAN with all electrons in 11 small molecules, the gradients at In, Ga and Zn were on average 10 to 12% too small with the usual potentials, and 2 to 4% with semicore ones, which free the next s and p shells. With either they were about 4% too small at O, and 3% too large at H. In four cells of amorphous InGaZnO₄, semicore potentials raised In's by 10%, Ga's by 9% and Zn's by 4%. No value here is corrected for that. In five defects' cells with the usual potentials, a cutoff of 600 eV or four k-points moved an element's in r²SCAN by under 1% on average. No larger cell was tried, and no second code has repeated a film.", "lab_check": "Against seven measured couplings of Zn, Ga and O in crystalline oxides and hydroxides, r²SCAN's median miss was 20%, which misses our bar of 15%, LAK's 20% and HSE06's 18%. r²SCAN's were 20 to 26% too small at three Ga, 43% at the one Zn, and up to 17% too large at three O. With semicore potentials, which we tried afterwards, its median miss was 18%. We found none at In or H, or in a film.", "series": "Quadrupole couplings: perfect cells of amorphous In–Ga oxide (In:Ga = 3:1)", "cell": {"name": "cell 8", "atoms": "In54 Ga18 O108", "side_Å": 13.25, "film's_density_g/cm³": 6.51}, "¹¹⁵In": {"columns": "the atom (and its neighbours), its shortest and longest bonds in Å, C_Q in MHz in r²SCAN, LAK, HSE06 and semicore r²SCAN, and η in r²SCAN", "rows": ["0 (5 O) 2.07 2.26 198 194 209 224 0.71", "1 (6 O) 2.12 2.26 157 155 162 162 0.68", "2 (6 O) 2.10 2.36 -180 -178 -189 -205 0.83", "3 (6 O) 2.10 2.36 -190 -191 -199 -203 0.57", "4 (6 O) 2.11 2.41 -139 -136 -145 -153 0.85", "5 (6 O) 2.15 2.21 -104 -103 111 -114 0.99", "6 (6 O) 2.11 2.31 127 126 132 138 0.35", "7 (6 O) 2.08 2.34 161 159 167 180 0.54", "8 (6 O) 2.09 2.38 -213 -211 -223 -228 0.64", "9 (5 O) 2.02 2.28 -254 -252 -266 -257 0.70", "10 (6 O) 2.10 2.44 285 283 297 306 0.62", "11 (5 O) 2.05 2.22 -201 -198 -212 -224 0.57", "12 (5 O) 2.09 2.20 -164 -162 -172 -186 0.73", "13 (5 O) 2.06 2.27 388 383 406 426 0.75", "14 (6 O) 2.09 2.38 -154 -154 -163 -157 0.65", "15 (6 O) 2.07 2.41 144 -141 -151 160 0.98", "16 (6 O) 2.12 2.52 258 254 269 288 0.11", "17 (5 O) 2.07 2.26 -200 -198 -210 -219 0.80", "18 (6 O) 2.06 2.36 -206 -205 -217 -214 0.60", "19 (6 O) 2.07 2.36 249 246 263 272 0.43", "20 (6 O) 2.13 2.35 144 144 151 152 0.44", "21 (6 O) 2.18 2.36 -134 -132 -142 -142 0.76", "22 (5 O) 2.04 2.26 196 192 204 214 0.52", "23 (6 O) 2.09 2.24 -161 -159 -171 -177 0.51", "24 (5 O) 2.07 2.18 -187 -185 -197 -209 0.30", "25 (6 O) 2.10 2.32 183 181 192 191 0.63", "26 (4 O) 2.05 2.15 219 215 232 238 0.14", "27 (5 O) 2.05 2.26 -115 -115 -121 -126 0.18", "28 (6 O) 2.02 2.38 -324 -324 -339 -332 0.76", "29 (6 O) 2.12 2.37 -134 -133 -141 -145 0.60", "30 (6 O) 2.07 2.49 -225 -224 -239 -246 0.91", "31 (6 O) 2.07 2.39 280 279 293 308 0.49", "32 (7 O) 2.08 2.64 -136 -135 -142 -137 0.31", "33 (6 O) 2.09 2.36 -212 -210 -223 -227 0.66", "34 (5 O) 2.05 2.14 -101 -99 -108 -125 0.70", "35 (5 O) 2.12 2.22 -136 -135 -142 -149 0.44", "36 (5 O) 2.04 2.30 -318 -314 -338 -342 0.24", "37 (6 O) 2.11 2.34 188 185 197 207 0.29", "38 (6 O) 2.03 2.52 -372 -371 -391 -389 0.53", "39 (6 O) 2.08 2.44 174 173 183 194 0.72", "40 (5 O) 2.04 2.44 222 221 234 245 0.24", "41 (5 O) 2.06 2.18 262 260 275 292 0.60", "42 (6 O) 2.13 2.27 -147 -144 -155 -172 0.76", "43 (6 O) 2.10 2.22 133 132 140 156 0.32", "44 (6 O) 2.16 2.27 106 104 112 122 0.63", "45 (5 O) 2.08 2.28 -259 -258 -272 -279 0.86", "46 (6 O) 2.12 2.19 85 83 90 87 0.94", "47 (5 O) 2.07 2.21 216 214 226 233 0.27", "48 (5 O) 2.04 2.21 -188 -185 -198 198 0.94", "49 (6 O) 2.10 2.36 144 144 152 163 0.98", "50 (5 O) 2.12 2.22 -130 -127 -138 -141 0.72", "51 (6 O) 2.11 2.30 -131 -128 -137 -140 0.56", "52 (4 O) 2.03 2.09 222 219 234 231 0.60", "53 (6 O) 2.03 2.33 184 182 193 199 0.56"], "mean_size_of_C_Q_MHz": {"all": {"r²SCAN": 191, "LAK": 190, "HSE06": 201, "semicore r²SCAN": 208}, "the 18 with 5 O": {"r²SCAN": 207, "LAK": 205, "HSE06": 218, "semicore r²SCAN": 227}, "the 33 with 6 O": {"r²SCAN": 183, "LAK": 181, "HSE06": 192, "semicore r²SCAN": 198}}}, "⁷¹Ga": {"columns": "the atom (and its neighbours), its shortest and longest bonds in Å, C_Q in MHz in r²SCAN, LAK, HSE06 and semicore r²SCAN, and η in r²SCAN", "rows": ["54 (4 O) 1.81 1.89 -17.7 -17.7 -18.6 -18.9 0.50", "55 (5 O) 1.86 2.17 17.8 18.2 18.5 18.3 0.85", "56 (4 O) 1.83 1.89 25.0 25.0 25.8 27.1 0.22", "57 (5 O) 1.87 2.00 23.0 23.4 23.7 24.8 0.48", "58 (4 O) 1.82 1.86 9.9 9.8 10.1 11.1 0.91", "59 (6 O) 1.93 2.16 20.0 20.1 20.6 21.2 0.23", "60 (4 O) 1.80 1.91 -24.7 -25.0 -26.1 -27.6 0.32", "61 (5 O) 1.85 2.17 14.1 14.1 14.5 15.2 0.98", "62 (5 O) 1.90 2.07 -12.6 -12.8 -13.0 -13.6 0.62", "63 (5 O) 1.88 2.04 18.2 18.2 18.9 20.0 0.53", "64 (4 O) 1.82 1.89 -21.0 -20.9 -21.9 -22.9 0.71", "65 (5 O) 1.90 2.10 17.5 17.6 18.1 18.9 0.28", "66 (4 O) 1.85 1.90 21.5 21.5 22.1 23.1 0.11", "67 (5 O) 1.82 2.02 5.1 5.1 5.2 5.2 0.95", "68 (4 O) 1.82 1.94 17.5 17.6 18.4 18.9 0.17", "69 (4 O) 1.81 1.96 27.8 28.0 28.8 30.1 0.09", "70 (5 O) 1.88 1.99 14.1 14.1 14.5 14.9 0.94", "71 (5 O) 1.84 2.25 -21.2 -21.5 -22.1 -23.0 0.74"], "mean_size_of_C_Q_MHz": {"all": {"r²SCAN": 18.3, "LAK": 18.4, "HSE06": 18.9, "semicore r²SCAN": 19.7}, "the 8 with 4 O": {"r²SCAN": 20.6, "LAK": 20.7, "HSE06": 21.5, "semicore r²SCAN": 22.5}, "the 9 with 5 O": {"r²SCAN": 16.0, "LAK": 16.1, "HSE06": 16.5, "semicore r²SCAN": 17.1}}}, "¹⁷O": {"columns": "the atom (and its neighbours), its shortest and longest bonds in Å, C_Q in MHz in r²SCAN, LAK, HSE06 and semicore r²SCAN, and η in r²SCAN", "rows": ["72 (In2Ga) 1.82 2.30 4.72 4.43 4.93 4.73 0.44", "73 (In4) 2.09 2.41 3.03 2.86 3.18 3.01 0.93", "74 (In2Ga2) 1.85 2.44 2.84 2.72 2.89 2.85 0.75", "75 (In3) 2.04 2.21 5.12 4.70 5.42 5.14 0.49", "76 (In2Ga) 1.89 2.11 4.24 3.93 4.43 4.25 0.06", "77 (In2Ga) 1.88 2.13 3.49 3.28 3.68 3.49 0.73", "78 (In2Ga2) 1.93 2.27 1.03 0.99 1.07 1.03 0.59", "79 (In3Ga) 2.10 2.25 1.93 1.80 2.09 1.92 0.36", "80 (In2Ga) 1.89 2.19 3.29 3.10 3.44 3.29 0.72", "81 (In4) 2.09 2.25 -1.62 -1.55 -1.68 -1.60 0.67", "82 (In3Ga) 2.10 2.21 1.94 1.77 2.12 1.93 0.29", "83 (In3) 2.05 2.12 5.40 5.06 5.65 5.40 0.54", "84 (In3Ga) 1.97 2.34 2.03 1.92 -2.13 2.02 0.98", "85 (In2Ga) 1.90 2.18 -3.09 -3.03 3.15 -3.09 0.99", "86 (In3Ga) 1.87 2.38 4.35 4.17 4.50 4.36 0.22", "87 (In3) 2.12 2.21 1.98 1.86 2.09 1.99 0.93", "88 (In4) 2.12 2.26 2.26 2.14 2.38 2.25 0.70", "89 (In3) 2.08 2.26 4.54 4.27 4.70 4.53 0.66", "90 (In4) 2.09 2.31 1.44 1.27 1.58 1.43 0.58", "91 (In3Ga) 1.93 2.27 1.59 1.62 1.56 1.59 0.72", "92 (In3Ga) 1.99 2.20 2.81 2.70 2.86 2.81 0.62", "93 (In4) 2.09 2.26 2.76 2.67 2.79 2.74 0.82", "94 (In4) 2.07 2.29 2.16 1.97 2.27 2.14 0.31", "95 (In2Ga) 1.82 2.14 5.69 5.25 5.95 5.68 0.53", "96 (In2Ga) 1.90 2.14 4.35 3.89 4.63 4.35 0.31", "97 (In3Ga) 1.89 2.41 -2.35 -2.24 -2.42 -2.35 0.50", "98 (In3) 2.13 2.22 3.02 2.74 3.27 3.02 0.59", "99 (InGa2) 1.82 2.14 5.84 5.55 6.00 5.85 0.46", "100 (In3Ga) 1.91 2.52 -1.92 -1.87 -1.93 -1.93 0.61", "101 (InGa2) 1.83 2.15 4.89 4.57 5.10 4.90 0.17", "102 (In2Ga) 1.84 2.30 5.11 4.80 5.34 5.11 0.26", "103 (In2Ga) 1.83 2.15 5.96 5.48 6.23 5.96 0.28", "104 (In2Ga) 1.90 2.18 4.80 4.51 4.99 4.80 0.67", "105 (In2Ga2) 1.94 2.37 -3.34 -3.20 -3.40 -3.34 0.52", "106 (In4) 2.16 2.28 3.54 3.32 3.69 3.53 0.23", "107 (In2Ga) 1.90 2.07 4.40 4.13 4.62 4.40 0.35", "108 (InGa2) 1.84 2.12 -5.60 -5.37 -5.73 -5.61 0.77", "109 (In2Ga2) 1.99 2.14 -0.89 -0.80 -0.98 -0.89 0.46", "110 (In3) 2.07 2.19 4.82 4.42 5.11 4.82 0.76", "111 (In3) 2.06 2.14 4.75 4.39 5.01 4.75 0.26", "112 (In3Ga) 1.92 2.49 2.70 2.51 2.89 2.69 0.83", "113 (In2Ga) 2.04 2.22 5.04 4.70 5.26 5.03 0.19", "114 (In4) 2.14 2.32 -1.30 -1.21 -1.38 -1.32 0.44", "115 (In2Ga2) 1.94 2.36 -4.12 -3.94 -4.23 -4.11 0.64", "116 (In3Ga) 1.98 2.22 2.85 2.80 2.86 2.85 0.47", "117 (In3Ga) 1.94 2.34 2.83 2.63 2.92 2.82 0.54", "118 (In2Ga) 1.86 2.14 5.07 4.69 5.33 5.07 0.66", "119 (In2Ga) 1.86 2.18 4.02 3.68 4.27 4.02 0.24", "120 (In4) 2.10 2.23 -2.63 -2.50 -2.71 -2.61 0.86", "121 (In2Ga) 1.87 2.16 4.21 3.93 4.41 4.22 0.68", "122 (In4) 2.12 2.29 2.46 2.37 2.55 2.47 0.43", "123 (In2Ga2) 1.96 2.20 2.73 2.67 2.72 2.74 0.66", "124 (In3Ga) 1.90 2.35 1.49 1.36 1.61 1.48 0.73", "125 (In3) 2.05 2.13 5.34 4.95 5.63 5.32 0.49", "126 (In3) 2.07 2.14 4.04 3.69 4.27 4.04 0.37", "127 (In4) 2.12 2.25 3.08 2.95 3.14 3.06 0.39", "128 (In3Ga) 1.88 2.30 -2.37 -2.22 -2.45 -2.37 0.44", "129 (In3Ga) 1.89 2.24 1.75 1.71 1.80 1.75 0.43", "130 (Ga3) 1.85 2.06 5.03 4.72 5.24 5.05 0.19", "131 (In4) 2.14 2.33 1.22 1.12 1.27 1.20 0.66", "132 (In3Ga) 1.90 2.34 -2.70 -2.61 -2.78 -2.71 0.35", "133 (In2Ga) 1.95 2.09 4.00 3.67 4.25 4.00 0.16", "134 (In2Ga) 1.81 2.18 2.96 2.72 3.15 2.97 0.74", "135 (In3Ga) 1.94 2.26 1.90 1.81 1.93 1.88 0.88", "136 (In2Ga) 1.82 2.13 5.55 5.16 5.80 5.56 0.73", "137 (In3Ga) 2.10 2.21 -1.70 -1.63 -1.77 -1.70 0.47", "138 (In4) 2.06 2.23 2.49 2.31 2.61 2.48 0.36", "139 (In3Ga) 1.91 2.25 -2.41 -2.34 -2.44 -2.42 0.51", "140 (In3) 2.05 2.18 5.40 4.93 5.72 5.39 0.43", "141 (In3Ga) 1.90 2.39 2.44 2.27 2.58 2.43 0.80", "142 (In3Ga) 1.87 2.36 1.91 -1.75 2.10 1.91 0.91", "143 (In4) 2.07 2.36 -1.55 -1.44 -1.65 -1.54 0.89", "144 (In3Ga) 1.95 2.35 -1.57 -1.51 -1.61 -1.57 0.40", "145 (In3) 2.05 2.22 4.97 4.58 5.28 4.96 0.70", "146 (In3Ga) 2.07 2.51 2.83 2.59 3.01 2.83 0.53", "147 (In4) 2.15 2.44 2.60 2.43 2.80 2.60 0.97", "148 (In4) 2.10 2.21 2.67 2.54 2.79 2.66 0.81", "149 (In3) 2.03 2.08 6.38 5.90 6.65 6.37 0.17", "150 (In4) 2.09 2.36 -2.32 -2.08 -2.49 -2.29 0.46", "151 (In3Ga) 1.85 2.36 -2.62 -2.51 -2.71 -2.63 0.65", "152 (In2Ga) 1.85 2.25 -3.02 -2.82 -3.14 -3.02 0.73", "153 (In3Ga) 1.82 2.44 2.96 2.80 3.06 2.96 0.56", "154 (In2Ga) 1.82 2.23 5.31 4.92 5.54 5.31 0.43", "155 (In2Ga) 1.85 2.11 5.75 5.34 6.02 5.75 0.23", "156 (In4) 2.09 2.25 -1.68 -1.57 -1.78 -1.67 0.73", "157 (In4) 2.04 2.32 -3.29 -3.11 -3.44 -3.26 0.37", "158 (In4) 2.15 2.20 1.22 1.14 1.29 1.20 0.38", "159 (In2Ga) 1.89 2.20 4.87 4.59 5.09 4.87 0.70", "160 (In3Ga) 1.89 2.36 -2.15 -2.11 -2.16 -2.16 0.73", "161 (In3) 2.06 2.17 -3.27 -3.03 -3.43 -3.24 0.56", "162 (InGa) 1.80 2.07 -5.76 -5.33 -6.10 -5.75 0.78", "163 (In3Ga) 1.96 2.24 -3.08 -3.01 -3.15 -3.09 0.14", "164 (In4) 2.12 2.38 -2.87 -2.60 -3.06 -2.84 0.48", "165 (In3Ga) 2.02 2.16 -1.08 -0.96 -1.21 -1.07 0.43", "166 (InGa2) 1.81 2.13 6.12 5.77 6.33 6.12 0.24", "167 (In2Ga) 1.85 2.07 4.13 3.72 4.46 4.14 0.14", "168 (In2Ga) 1.96 2.13 4.86 4.52 5.09 4.86 0.78", "169 (In3) 2.04 2.09 5.19 4.74 5.45 5.18 0.45", "170 (In3Ga) 2.02 2.36 2.03 1.94 2.10 2.01 0.53", "171 (In4) 2.12 2.52 2.10 1.93 2.25 2.10 0.30", "172 (In3Ga) 2.03 2.21 2.32 2.24 2.35 2.29 0.68", "173 (In3Ga) 1.85 2.26 -2.98 -2.87 -3.08 -2.99 0.47", "174 (In2Ga2) 1.82 2.38 3.64 3.47 3.72 3.63 0.11", "175 (In3Ga) 1.98 2.18 -1.12 -1.14 -1.05 -1.13 0.85", "176 (In4) 2.13 2.64 4.23 3.97 4.47 4.23 0.40", "177 (In2Ga) 1.84 2.14 6.20 5.73 6.46 6.19 0.50", "178 (In3Ga) 1.90 2.26 2.94 2.83 3.01 2.93 0.36", "179 (In4) 2.10 2.27 2.07 1.92 2.20 2.06 0.43"], "mean_size_of_C_Q_MHz": {"all": {"r²SCAN": 3.34, "LAK": 3.13, "HSE06": 3.49, "semicore r²SCAN": 3.33}, "the 44 with 3 metals": {"r²SCAN": 4.68, "LAK": 4.35, "HSE06": 4.9, "semicore r²SCAN": 4.68}, "the 63 with 4 metals": {"r²SCAN": 2.36, "LAK": 2.24, "HSE06": 2.46, "semicore r²SCAN": 2.36}}}, "run_times": ["r²SCAN ground state, with core levels and field gradients, in VASP (180 atoms): 496 s on 16 vCPUs (AMD EPYC).", "LAK ground state, with core levels and field gradients, in VASP (180 atoms): 901 s on 16 vCPUs (AMD EPYC).", "HSE06 ground state, with core levels and field gradients, in VASP (180 atoms): 4,459 s on 16 vCPUs (AMD EPYC).", "semicore r²SCAN ground state, with core levels and field gradients, in VASP (180 atoms): 2,118 s on 16 vCPUs (Intel Xeon)."]}